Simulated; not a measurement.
{"formula": "NH4Li(NH3)4PNH2S3·NH3", "space_group": "P-1", "property": "electric field gradients and quadrupole couplings", "method": {"name": "r²SCAN+rVV10", "program": "dft", "known_error": "In our tests on 74 crystals, 83 quadrupole couplings of various elements lay typically 10% from the measured ones, and within 25% four times in five, though small ones can be far off."}, "notes": ["The gradients are for atoms at rest. Vzz is the tensor's principal value of largest size. A coupling is the size of eQVzz/h, for the isotope's tabulated quadrupole moment Q (Stone, IAEA, INDC(NDS)-0833, 2021). A site's number counts its element's sites in the structure's order.", "Our tests had no ²H, and no ¹⁴N in a molecule. Where water or a CH₃, NH₃ or NH₄ group turns, a measured coupling is an average, and can be far smaller.", "The remaining notes are on the crystal's structure and ground state.", "In a crystal of molecules, the gap in r²SCAN+rVV10 was typically 35 to 45% narrower than by G₀W₀ in our tests."], "caution": "Some of these results are doubtful; see the notes after them.", "structure": {"cell": {"a": 7.046, "b": 7.031, "c": 13.005, "alpha": 87.92, "beta": 88.39, "gamma": 74.45}, "sites": [["Li", "2i", 0.0637, 0.28, 0.4141], ["P", "2i", 0.4519, 0.683, 0.8008], ["N", "2i", 0.0086, 0.4571, 0.6688], ["N", "2i", 0.0161, 0.1758, 0.915], ["N", "2i", 0.128, 0.0652, 0.3031], ["N", "2i", 0.1793, 0.7668, 0.5083], ["N", "2i", 0.2629, 0.6772, 0.8836], ["N", "2i", 0.3172, 0.2367, 0.4954], ["N", "2i", 0.3741, 0.8499, 0.0961], ["H", "2i", 0.0085, 0.6768, 0.1003], ["H", "2i", 0.0024, 0.033, 0.2811], ["H", "2i", 0.0217, 0.3411, 0.6223], ["H", "2i", 0.0622, 0.1512, 0.9887], ["H", "2i", 0.0997, 0.548, 0.2785], ["H", "2i", 0.1291, 0.1033, 0.8681], ["H", "2i", 0.1395, 0.4307, 0.7055], ["H", "2i", 0.1625, 0.9028, 0.4745], ["H", "2i", 0.1367, 0.6797, 0.8469], ["H", "2i", 0.1719, 0.1446, 0.2442], ["H", "2i", 0.2635, 0.6698, 0.458], ["H", "2i", 0.2357, 0.9359, 0.3073], ["H", "2i", 0.2245, 0.8464, 0.0899], ["H", "2i", 0.2642, 0.7633, 0.5711], ["H", "2i", 0.2952, 0.5618, 0.9359], ["H", "2i", 0.3433, 0.3509, 0.5334], ["H", "2i", 0.3567, 0.1185, 0.5454], ["H", "2i", 0.3808, 0.9933, 0.1043], ["H", "2i", 0.4158, 0.2094, 0.4351], ["H", "2i", 0.4317, 0.7657, 0.1608], ["H", "2i", 0.455, 0.7919, 0.0319], ["S", "2i", 0.3185, 0.3405, 0.1018], ["S", "2i", 0.3692, 0.9477, 0.7271], ["S", "2i", 0.4932, 0.545, 0.2968]], "relaxed_in": "r²SCAN+rVV10", "starting_structure": "a measured one from the Crystallography Open Database"}, "values": {"sites": {"Li": {"Vzz_1e21_V_per_m2": -0.049, "asymmetry": 0.83, "isotope": "7Li", "quadrupole_coupling_size_MHz": 0.047, "highest_NQR_line_MHz": 0.026}, "P": {"Vzz_1e21_V_per_m2": -1.46, "asymmetry": 0.86}, "N1": {"Vzz_1e21_V_per_m2": -7.36, "asymmetry": 0.05, "Vzz_axis": "at 68° to the line to its nearest atom, an H", "isotope": "14N", "quadrupole_coupling_size_MHz": 3.64, "highest_NQR_line_MHz": 2.77}, "N2": {"Vzz_1e21_V_per_m2": -7.02, "asymmetry": 0.11, "Vzz_axis": "at 70° to the line to its nearest atom, an H", "isotope": "14N", "quadrupole_coupling_size_MHz": 3.47, "highest_NQR_line_MHz": 2.7}, "N3": {"Vzz_1e21_V_per_m2": -7.4, "asymmetry": 0.07, "Vzz_axis": "at 67° to the line to its nearest atom, an H", "isotope": "14N", "quadrupole_coupling_size_MHz": 3.66, "highest_NQR_line_MHz": 2.81}, "N4": {"Vzz_1e21_V_per_m2": -7.36, "asymmetry": 0.07, "Vzz_axis": "at 66° to the line to its nearest atom, an H", "isotope": "14N", "quadrupole_coupling_size_MHz": 3.64, "highest_NQR_line_MHz": 2.79}, "N5": {"Vzz_1e21_V_per_m2": -8.51, "asymmetry": 0.08, "Vzz_axis": "at 73° to the line to its nearest atom, an H", "isotope": "14N", "quadrupole_coupling_size_MHz": 4.21, "highest_NQR_line_MHz": 3.23}, "N6": {"Vzz_1e21_V_per_m2": -7.38, "asymmetry": 0.05, "Vzz_axis": "at 67° to the line to its nearest atom, an H", "isotope": "14N", "quadrupole_coupling_size_MHz": 3.65, "highest_NQR_line_MHz": 2.78}, "N7": {"Vzz_1e21_V_per_m2": -1.39, "asymmetry": 0.25, "Vzz_axis": "towards a neighbouring H", "isotope": "14N", "quadrupole_coupling_size_MHz": 0.685, "highest_NQR_line_MHz": 0.557}, "H1": {"Vzz_1e21_V_per_m2": 3.62, "asymmetry": 0.11, "isotope": "2H", "quadrupole_coupling_size_MHz": 0.25, "highest_NQR_line_MHz": 0.194}, "H2": {"Vzz_1e21_V_per_m2": 3.41, "asymmetry": 0.13, "isotope": "2H", "quadrupole_coupling_size_MHz": 0.236, "highest_NQR_line_MHz": 0.184}, "H3": {"Vzz_1e21_V_per_m2": 3.65, "asymmetry": 0.11, "isotope": "2H", "quadrupole_coupling_size_MHz": 0.252, "highest_NQR_line_MHz": 0.196}, "H4": {"Vzz_1e21_V_per_m2": 3.72, "asymmetry": 0.11, "isotope": "2H", "quadrupole_coupling_size_MHz": 0.257, "highest_NQR_line_MHz": 0.2}, "H5": {"Vzz_1e21_V_per_m2": 3.54, "asymmetry": 0.1, "isotope": "2H", "quadrupole_coupling_size_MHz": 0.245, "highest_NQR_line_MHz": 0.19}, "H6": {"Vzz_1e21_V_per_m2": 3.35, "asymmetry": 0.11, "isotope": "2H", "quadrupole_coupling_size_MHz": 0.231, "highest_NQR_line_MHz": 0.18}, "H7": {"Vzz_1e21_V_per_m2": 3.47, "asymmetry": 0.12, "isotope": "2H", "quadrupole_coupling_size_MHz": 0.24, "highest_NQR_line_MHz": 0.187}, "H8": {"Vzz_1e21_V_per_m2": 3.62, "asymmetry": 0.11, "isotope": "2H", "quadrupole_coupling_size_MHz": 0.25, "highest_NQR_line_MHz": 0.194}, "H9": {"Vzz_1e21_V_per_m2": 3.68, "asymmetry": 0.14, "isotope": "2H", "quadrupole_coupling_size_MHz": 0.254, "highest_NQR_line_MHz": 0.199}, "H10": {"Vzz_1e21_V_per_m2": 3.43, "asymmetry": 0.11, "isotope": "2H", "quadrupole_coupling_size_MHz": 0.237, "highest_NQR_line_MHz": 0.184}, "H11": {"Vzz_1e21_V_per_m2": 3.5, "asymmetry": 0.11, "isotope": "2H", "quadrupole_coupling_size_MHz": 0.242, "highest_NQR_line_MHz": 0.189}, "H12": {"Vzz_1e21_V_per_m2": 3.61, "asymmetry": 0.1, "isotope": "2H", "quadrupole_coupling_size_MHz": 0.249, "highest_NQR_line_MHz": 0.193}, "H13": {"Vzz_1e21_V_per_m2": 1.77, "asymmetry": 0.02, "isotope": "2H", "quadrupole_coupling_size_MHz": 0.122, "highest_NQR_line_MHz": 0.092}, "H14": {"Vzz_1e21_V_per_m2": 3.41, "asymmetry": 0.09, "isotope": "2H", "quadrupole_coupling_size_MHz": 0.236, "highest_NQR_line_MHz": 0.182}, "H15": {"Vzz_1e21_V_per_m2": 3.41, "asymmetry": 0.15, "isotope": "2H", "quadrupole_coupling_size_MHz": 0.235, "highest_NQR_line_MHz": 0.185}, "H16": {"Vzz_1e21_V_per_m2": 3.59, "asymmetry": 0.11, "isotope": "2H", "quadrupole_coupling_size_MHz": 0.248, "highest_NQR_line_MHz": 0.193}, "H17": {"Vzz_1e21_V_per_m2": 3.55, "asymmetry": 0.11, "isotope": "2H", "quadrupole_coupling_size_MHz": 0.245, "highest_NQR_line_MHz": 0.191}, "H18": {"Vzz_1e21_V_per_m2": 2.88, "asymmetry": 0.03, "isotope": "2H", "quadrupole_coupling_size_MHz": 0.199, "highest_NQR_line_MHz": 0.151}, "H19": {"Vzz_1e21_V_per_m2": 3.42, "asymmetry": 0.1, "isotope": "2H", "quadrupole_coupling_size_MHz": 0.236, "highest_NQR_line_MHz": 0.183}, "H20": {"Vzz_1e21_V_per_m2": 2.69, "asymmetry": 0.04, "isotope": "2H", "quadrupole_coupling_size_MHz": 0.186, "highest_NQR_line_MHz": 0.141}, "H21": {"Vzz_1e21_V_per_m2": 2.89, "asymmetry": 0.03, "isotope": "2H", "quadrupole_coupling_size_MHz": 0.2, "highest_NQR_line_MHz": 0.151}, "S1": {"Vzz_1e21_V_per_m2": 18.2, "asymmetry": 0.07, "isotope": "33S", "quadrupole_coupling_size_MHz": 30.6, "highest_NQR_line_MHz": 15.3}, "S2": {"Vzz_1e21_V_per_m2": 18.8, "asymmetry": 0.05, "isotope": "33S", "quadrupole_coupling_size_MHz": 31.6, "highest_NQR_line_MHz": 15.8}, "S3": {"Vzz_1e21_V_per_m2": 18.3, "asymmetry": 0.04, "isotope": "33S", "quadrupole_coupling_size_MHz": 30.8, "highest_NQR_line_MHz": 15.4}}}, "ground_state": {"method": "r²SCAN+rVV10", "program": "dft", "energy_above_hull_meV_per_atom": 0, "magnetic_order": "none"}, "notes_on_the_results": {"notes": ["By Löwdin's projections, N3's p orbital along the axis of Vzz holds 1.78 electrons, and the two across it 1.32 each on average; N5's p orbital along the axis of Vzz holds 1.78 electrons, and the two across it 1.31 each on average; N6's p orbital along the axis of Vzz holds 1.78 electrons, and the two across it 1.32 each on average. These counts move charge from anions to cations, so they compare only between sites with like neighbours, and to about 0.03 electron. In our tests such counts followed large changes of a gradient, but not always those of about 10%.", "Where the asymmetry is near 1, Vzz's sign and axis say little.", "The remaining notes are on the crystal's structure and ground state.", "Its volume ends 6% smaller than in the measured structure from which it began. The calculation leaves out thermal and zero-point expansion."]}, "run_times": {"this_property": ["r²SCAN+rVV10 single point with electric field gradients (66 atoms, 72 k-points): 26 s on 16 vCPUs (AMD EPYC).", "r²SCAN+rVV10 single point (66 atoms, 72 k-points): 40 s on 16 vCPUs (AMD EPYC).", "Together these used 18 vCPU-minutes."]}}